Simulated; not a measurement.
{"formula": "CaNi5Si3", "space_group": "Cmcm", "property": "electric field gradients and quadrupole couplings", "method": {"name": "r²SCAN", "program": "our DFT code", "known_error": "In our tests on 74 crystals, 83 quadrupole couplings of various elements lay typically 10% from the measured ones, and within 25% four times in five, though small ones can be far off."}, "notes": ["The gradients are for atoms at rest. Vzz is the tensor's principal value of largest size. A coupling is the size of eQVzz/h, for the isotope's tabulated quadrupole moment Q (Stone, IAEA, INDC(NDS)-0833, 2021). A site's number counts its element's sites in the structure's order."], "caution": "Some of these results are doubtful; see the notes after them.", "structure": {"cell": {"a": 3.652, "b": 11.654, "c": 11.496}, "sites": [["Ca", "4c", 0, 0.1637, 0.25], ["Ni", "4a", 0, 0, 0], ["Ni", "8f", 0, 0.1957, 0.565], ["Ni", "8f", 0, 0.4477, 0.1444], ["Si", "4c", 0, 0.892, 0.25], ["Si", "8f", 0, 0.3829, 0.5396]], "relaxed_in": "r²SCAN", "starting_structure": "a calculated one from the Alexandria database"}, "values": {"sites": {"Ca": {"Vzz_1e21_V_per_m2": 0.01}, "Ni1": {"Vzz_1e21_V_per_m2": -3.18, "asymmetry": 0.35, "isotope": "61Ni", "quadrupole_coupling_size_MHz": 12.5, "highest_NQR_line_MHz": 6.35}, "Ni2": {"Vzz_1e21_V_per_m2": -2.1, "asymmetry": 0.27, "isotope": "61Ni", "quadrupole_coupling_size_MHz": 8.21, "highest_NQR_line_MHz": 4.16}, "Ni3": {"Vzz_1e21_V_per_m2": -4.32, "asymmetry": 0.73, "isotope": "61Ni", "quadrupole_coupling_size_MHz": 16.9, "highest_NQR_line_MHz": 9.18}, "Si1": {"Vzz_1e21_V_per_m2": 3.43, "asymmetry": 0.78}, "Si2": {"Vzz_1e21_V_per_m2": -1.59, "asymmetry": 0.13}}}, "ground_state": {"method": "r²SCAN", "program": "our DFT code", "energy_above_hull_meV_per_atom": 0, "magnetic_order": "none"}, "notes_on_the_results": {"notes": ["The gradient at Ni1, Ni2 and Ni3 is less sure than the known error says. In our repeats of gradients over 0.3 × 10²¹ V/m² that passed our other checks, our DFT code's and VASP's sizes differed by over a quarter at 17 of 48 sites of Ni and 12 of 44 of Ir, against 4% of all others.", "At Ni1, Ni2, Ni3, Si1 and Si2, a coarser mesh of k-points may change the gradient by up to a quarter, or by 0.04 × 10²¹ V/m² where it is small.", "At Ca the asymmetry comes out as 0.42, with Vzz along a, and 43Ca's coupling and highest NQR line as 0.013 and 0.003 MHz. Only Vzz is given as a value, and it shows only that the gradient is near zero, since in a metal so small a one may be mostly the k-mesh's noise."]}, "run_times": {"this_property": ["Our DFT code, r²SCAN single point with electric field gradients, 2 runs (18 atoms): 27 s (450 k-points) and 38 s (768 k-points) on 16 vCPUs (AMD EPYC)."]}}